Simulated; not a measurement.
{"formula": "C14H6N4O7", "space_group": "P2_1", "property": "refractive index and optical absorption", "method": {"name": "r²SCAN+rVV10 by independent particles, moved to HSE06's gap, without excitons, local fields, phonons or spin–orbit coupling", "program": "dft", "known_error": "In our tests on three crystals of molecules or rare-gas atoms the refractive index was 6 to 9% too high, partly because their relaxed cells are denser than the measured ones."}, "notes": ["Local fields, which are strong in a molecule or a molecular ion, would lower the index most along its bonds, and can halve the birefringence, though they hardly changed a carbonate's.", "The onsets rest on HSE06's gap, which is too narrow in such crystals, and leave out excitons, which lower a real edge and so take back much of that error, or reverse it. In our two tests, that gap lay 0.3 and 0.4 eV above the measured edge of absorption.", "Coordinates of k are in the reciprocal axes of the conventional cell."], "caution": "The crystal's structure or ground state is in some doubt; see the notes after the results.", "values": {"refractive_index_at_long_wavelengths": 1.91, "electronic_permittivity": 3.65, "refractive_index_at_589_nm": 2.04, "refractive_index_at_589_nm_by_polarisation": {"at 35° from a": 1.79, "along b": 2.04, "at 44° from c": 2.26}, "birefringence_at_long_wavelengths": 0.375, "birefringence_at_589_nm": 0.468, "abbe_number": null, "onset_of_direct_absorption_at_1_per_μm_eV": 2.51, "onset_above_band_gap_eV": 0.0, "onset_of_direct_absorption_at_10_per_μm_eV": 3.41, "direct_absorption_at_589_nm_per_μm": 0, "efficiency_of_an_ideal_solar_cell_0.5_μm_thick_by_direct_absorption_percent": 11.4}, "structure": {"cell": {"a": 8.636, "b": 7.371, "c": 10.409, "beta": 99.28}, "sites": [["C", "2a", 0.0047, 0, 0.2635], ["C", "2a", 0.0109, 0.3487, 0.6575], ["C", "2a", 0.0794, 0.6625, 0.9575], ["C", "2a", 0.0956, 0.8228, 0.4555], ["C", "2a", 0.1119, 0.5306, 0.8522], ["C", "2a", 0.1261, 0.1255, 0.3002], ["C", "2a", 0.2147, 0.9496, 0.4925], ["C", "2a", 0.2224, 0.7512, 0.0355], ["C", "2a", 0.2291, 0.1012, 0.4157], ["C", "2a", 0.285, 0.6876, 0.1614], ["C", "2a", 0.2904, 0.9067, -0.0009], ["C", "2a", 0.4037, 0.7829, 0.2472], ["C", "2a", 0.4027, 1.0098, 0.082], ["C", "2a", 0.4565, 0.9518, 0.2052], ["H", "2a", 0.0868, 0.7044, 0.5156], ["H", "2a", 0.1059, 0.2537, 0.6866], ["H", "2a", 0.1369, 0.2435, 0.2407], ["H", "2a", 0.2965, 0.929, 0.5817], ["H", "2a", 0.3204, 0.2001, 0.447], ["H", "2a", 0.4426, 0.1372, 0.0476], ["O", "2a", 0.0444, 0.1772, 0.0036], ["O", "2a", 0.1229, 0.9054, 0.8039], ["O", "2a", 0.2382, 0.4532, 0.8788], ["O", "2a", 0.3218, 0.0884, 0.8256], ["O", "2a", 0.3478, 0.5366, 0.3342], ["O", "2a", 0.365, 0.4951, 0.61], ["O", "2a", 0.4147, 0.7208, 0.7446], ["N", "2a", 0.2415, 0.9732, 0.8666], ["N", "2a", 0.2526, 0.5352, 0.218], ["N", "2a", 0.4326, 0.5641, 0.71], ["N", "2a", 0.4411, 0.6872, 0.3546]], "relaxed_in": "r²SCAN+rVV10", "starting_structure": "a measured one from the Crystallography Open Database"}, "ground_state": {"method": "r²SCAN+rVV10", "program": "dft", "energy_above_hull_meV_per_atom": 572, "magnetic_order": "none"}, "notes_on_the_results": {"notes": ["Every transition is moved up by 0.76 eV, which makes the least direct gap 2.51 eV, as in HSE06. That is also its band gap, to within 0.02 eV.", "The transition across r²SCAN+rVV10's least direct gap, at the zone-boundary point k = (0, 0, 0.5), is forbidden or nearly so: its Kane energy 2|p|²/m is under 0.01 eV. The first transition at that point whose mean Kane energy is 1 eV or more lies 2.78 eV higher.", "The polarisations' onsets lie close together: their spread, from where one reaches 1 per μm to where all do, is 0.06 eV.", "Up to 10 eV, the mean ε₂, smoothed by 0.1 eV, has 9 peaks, of which the lowest in energy and the most prominent are 0.72 at 2.6 eV, 4.5 at 4.1 eV, 4.4 at 5.6 eV and 3.8 at 6.3 eV.", "The mean index rises by 0.2569 from 656 to 486 nm, for an Abbe number of 4.0, which doesn't count, since the crystal absorbs at or near those wavelengths.", "Sunlight (AM1.5G) offers 6.2 mA/cm² above the band gap of 2.50 eV, of which a film 500 nm thick on a mirror, with no reflection at its front, absorbs 5.6. With only the radiative loss of a perfect absorber with that gap, a film's efficiency would be 11.4%.", "The remaining notes are on the crystal's structure and ground state.", "Its volume ends 6% smaller than in the measured structure from which it began. The calculation leaves out thermal and zero-point expansion.", "In our tests on crystals of molecules, so narrow a gap in r²SCAN+rVV10 was typically 25 to 40% narrower than HSE06's, which may itself be too narrow."]}, "run_times": {"this_property": ["HSE06 single point with band energies (62 atoms, 18 k-points, bands at 6 k-points): 56 s on 32 vCPUs (Intel Xeon).", "r²SCAN+rVV10 single point with independent-particle optics (62 atoms, 36 k-points, 18-point k-mesh for the optics, 279 bands, k·p interpolation between the k-points): 71 s on 16 vCPUs (Intel Xeon).", "r²SCAN+rVV10 single point with independent-particle optics (62 atoms, 36 k-points, 1 k-point for the optics, 82 empty bands): 37 s on 16 vCPUs (AMD EPYC).", "Together these used 59 vCPU-minutes."]}}